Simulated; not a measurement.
{"formula": "CrPTe", "space_group": "P2_13", "property": "electronic permittivity and Born charges", "method": {"name": "HSE06 perturbation theory, with the ions held, on the structure from r²SCAN, in its magnetic order", "program": "dft", "known_error": "In our tests of HSE06 on 15 magnetic insulators, beside four in which it gave no value or didn't finish, the electronic permittivity was typically 6% from the measured one, and no crystal's mean error was much over 10%, except in two compounds of Eu, whose values were 20 and 51% too high."}, "notes": ["The indices and the reflectance, at normal incidence, hold well below the gap and above the vibrations, and the polarisability is by Clausius and Mossotti's relation.", "Tensors have x along a and y in the plane of a and b, and a Born tensor is that of the atom at its site's listed position, with a row for each direction of the field.", "The structure's stability wasn't tested in HSE06.", "The values leave out spin–orbit coupling.", "The remaining notes are on the crystal's structure and ground state.", "r²SCAN can choose the wrong magnetic order, or give one to a crystal that really has none."], "caution": "Some of these results are doubtful; see the notes after them.", "structure": {"cell": {"a": 6.247}, "sites": [["Cr", "4a", 0.024, 0.024, 0.024], ["P", "4a", 0.6148, 0.6148, 0.6148], ["Te", "4a", 0.3833, 0.3833, 0.3833]], "relaxed_in": "r²SCAN", "starting_structure": "a guess, made by putting other elements into a known structure and scaling its cell"}, "values": {"electronic_permittivity": 14.8, "refractive_index": 3.84, "principal_refractive_indices": [3.842, 3.842, 3.842], "birefringence": 0.0, "reflectance_below_the_gap": 0.344, "electronic_polarisability_Å3_per_formula_unit": 11.9, "electronic_permittivity_tensor": [[14.8, 0, 0], [0, 14.8, 0], [0, 0, 14.8]], "born_charges_e": [{"site": "Cr", "mean": 0.64, "tensor": [[0.64, -0.27, -0.43], [-0.43, 0.64, -0.27], [-0.27, -0.43, 0.64]]}, {"site": "P", "mean": -0.41, "tensor": [[-0.41, 0.66, 0.26], [0.26, -0.41, 0.66], [0.66, 0.26, -0.41]]}, {"site": "Te", "mean": -0.23, "tensor": [[-0.23, 0.53, 0.35], [0.35, -0.23, 0.53], [0.53, 0.35, -0.23]]}]}, "ground_state": {"method": "r²SCAN", "program": "dft", "energy_above_hull_meV_per_atom": 61, "magnetic_order": "ferromagnetic"}, "notes_on_the_results": {"notes": ["Those differ slightly, which adds to the error of any difference between the runs, and can by itself fail a check.", "The field's first k-mesh was too coarse, so HSE06's response is from a finer one.", "Where the gap without exact exchange is narrow or closed, as it is here, HSE06's electronic permittivity can be far off.", "The remaining notes are on the crystal's structure and ground state.", "Without a U, the gap in r²SCAN of a compound with moments on an open d shell can be several times too narrow."]}, "run_times": {"this_property": ["HSE06 single point (12 atoms, 32 k-points, spin-polarised): 29 s on 16 vCPUs (AMD EPYC).", "HSE06 DFPT permittivity and Born charges with their ground state (12 atoms, 32 k-points, 144-point k-mesh for the field's response in a reduced basis, 2×2×2 k-mesh for the exact exchange in that response, spin-polarised): 51 min on 32 vCPUs (Intel Xeon).", "HSE06 DFPT permittivity and Born charges with their ground state (12 atoms, 128 k-points, further k-points of its own for the field's response, spin-polarised): 23 min on 32 vCPUs (Intel Xeon).", "Together these used 39 vCPU-hours."]}}